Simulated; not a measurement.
{"formula": "FeCr2O4", "space_group": "I4_1/amd", "property": "magnetic ground state among collinear orders", "method": {"name": "r²SCAN+U (U = 2.5 eV on Fe and 1 eV on Cr)", "program": "dft", "known_error": "On oxides and halides with a U in our tests, it told rightly whether a magnet has a net moment or is an antiferromagnet in 158 of 184, missed measured ordered moments by 0.3 μB on average, and gave an order to 10 of 11 that really have none."}, "notes": ["The moments are spins alone, and a site's is that within a sphere whose radius is about 0.4 of its atom's shortest bond.", "In our tests on oxides, the gap in r²SCAN with a U missed measured ones by 0.5 eV on average, and was about as often too wide as too narrow.", "With a U, an order of the d orbitals can distort a crystal far more than it really does."], "caution": "Some of these results are doubtful; see the notes after them.", "structure": {"origin_choice": 2, "cell": {"a": 5.895, "c": 8.522}, "sites": [["Fe", "4a", 0, 0.75, 0.125], ["Cr", "8d", 0, 0, 0.5], ["O", "16h", 0, 0.0228, 0.2658]], "relaxed_in": "r²SCAN+U (U = 2.5 eV on Fe and 1 eV on Cr)", "starting_structure": "a measured one from the Crystallography Open Database"}, "values": {"magnetic_order": "ferrimagnetic", "kind_of_order_is_decided_in_this_method": true, "net_moment_μB_per_formula_unit": 2.0, "magnetisation_T": 0.31, "site_moments_μB": {"Fe": -3.32, "Cr": 2.45}, "list_of_orders": [{"order": "the ground state's order (spins opposed in none of the Cr–Cr pairs at 2.95 Å, none at 2.99 Å, all of the Cr–Fe pairs at 3.47 Å and none of the Fe–Fe pairs at 3.65 Å)", "energy_meV_per_magnetic_atom": -37}, {"order": "spins opposed in half of the Cr–Cr pairs at 2.95 Å, half at 2.99 Å, 3/4 of the Cr–Fe pairs at 3.47 Å and none of the Fe–Fe pairs at 3.65 Å", "energy_meV_per_magnetic_atom": -33}, {"order": "spins opposed in all of the Cr–Cr pairs at 2.95 Å, half at 2.99 Å, half of the Cr–Fe pairs at 3.47 Å and all of the Fe–Fe pairs at 3.65 Å", "energy_meV_per_magnetic_atom": -30}, {"order": "parallel spins", "energy_meV_per_magnetic_atom": 0}]}, "measured": ["The measured magnetic order is ferrimagnetic, in a conical pattern (quoted by Kassem et al., arXiv:2305.17856, 2023).", "A real order can be non-collinear, or repeat over a longer distance than any of the few arrangements that are calculated.", "Measured on Cr2FeO4 (Fd-3m): saturation moment per atom 0.1143 μB (powder).", "Measured on FeCr2O4 (spinel, Fd-3m): saturation moment per atom 0.12 μB (4 K).", "Measured on FeCr2O4 (spinel, Fd-3m): saturation moment per atom 0.12 μB.", "Measured on FeCr2O4 (spinel, Fd-3m): saturation moment per atom 0.11 μB."], "ground_state": {"method": "r²SCAN+U", "program": "dft", "energy_above_hull_meV_per_atom": 0}, "notes_on_the_results": {"notes": ["By their coarse meshes of k-points, the list's energies can be several meV off.", "The crystal's relaxation began in space group Fd-3m with 14 atoms in the primitive cell, and didn't keep that symmetry.", "Learned potentials relaxed some other structures of this formula and put them higher, and DFT didn't calculate them, so one may still be lower.", "The lowest calculated mixture of competing phases rests on the fitted energy of Fe, with which that metal's compounds are usually off by 0.1 eV for each of its atoms, and seldom by over 0.3. Alloys and other metal-rich compounds of Fe are left out in r²SCAN+U, and one of them might lower the mixture.", "Spins are parallel out to 2.98 Å, and opposed in all of the Cr–Fe pairs at 3.46 Å and in all at 3.52 Å.", "This is the lowest state found from 13 collinear starts. The list's distances and energies, per Fe or Cr atom, are from rougher runs with fewer k-points, on the structure relaxed from parallel spins. With the two compared states relaxed and with the full k-points, this state lies 38 meV per Fe or Cr atom below parallel spins. The list leaves out further states, from −29 up.", "The electrons with a U may settle in several states, and this is the lowest that a search found in this cell. The orbitals with a U have less symmetry than the starting structure, and the atoms were free to follow. A run that starts from free atoms' orbitals, with high parallel spins, ends instead in a metal. Before DFT's relaxation, which may have begun from a structure that a learned potential had relaxed, that lies 101 meV per atom above the lowest state that a search of the orbitals finds."]}}